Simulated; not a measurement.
{"formula": "PbSe", "space_group": "P6_3mc", "property": "band gap", "method": {"name": "HSE06, without phonons or spin–orbit coupling, but for the values that name the coupling", "program": "dft"}, "notes": ["HSE06's band edges were sought on its k-mesh, at points where the ground state's bands lie at or near their edges, and where its own levels pointed to a narrower gap. So a place that symmetry doesn't fix is usually taken from those bands, and is only rough.", "The change that spin–orbit coupling makes to the gap is from HSE06 made self-consistent with it.", "The gap with the coupling is the one to compare with measurement.", "In our tests on 16 gaps under 4 eV, HSE06 with the coupling was 0.2 eV narrower than measured on average, and it can be 1 eV narrower in an ionic crystal.", "Coordinates of k are in the reciprocal axes of the conventional cell."], "caution": "Some of these results are doubtful; see the notes after them.", "values": {"band_gap_eV": 0.45, "gap_type": "indirect", "valence_top_at": "near k = (0.03, 0, 0)", "conduction_bottom_at": "M", "least_direct_gap_eV": 0.75, "least_direct_gap_at": "near k = (0.03, 0, 0)", "band_gap_with_spin_orbit_eV": 0.11, "least_direct_gap_with_spin_orbit_eV": 0.17}, "measured": ["Measured on PbSe (phase not stated): band gap 0.26 eV (298 K, direct, at L, optical absorption).", "Measured on PbSe (phase not stated): band gap 0.27 eV (300 K, direct, at L point).", "Measured on PbSe (cubic, Fm-3m): band gap 0.28 eV (298 K).", "Measured on PbSe (rocksalt, Fm-3m): smallest direct gap 0.29 eV (300 K, direct).", "Measured on PbSe (rocksalt, Fm-3m): smallest direct gap 0.29 eV (300 K)."], "structure": {"cell": {"a": 4.234, "c": 7.625}, "sites": [["Pb", "2a", 0, 0, 0], ["Se", "2b", "1/3", "2/3", 0.2243]], "relaxed_in": "r²SCAN+rVV10", "starting_structure": "a calculated one from the Alexandria database"}, "ground_state": {"method": "r²SCAN+rVV10", "program": "dft", "energy_above_hull_meV_per_atom": 56, "band_gap_eV": 0.34, "band_gap_with_spin_orbit_eV": 0.0, "magnetic_order": "none"}, "notes_on_the_results": {"notes": ["In so narrow a gap the coupling may have inverted the bands, which this calculation doesn't check.", "The remaining notes are on the crystal's structure and ground state.", "The crystal lies 56 meV per atom above another structure of this formula, a measured one (COD 9011360) in space group Fm-3m."], "on_the_method": {"known_error": "In our tests on 27 semiconductors to which it gave under 1 eV, HSE06 missed the measured gap by 0.2 eV on average."}}, "run_times": {"this_property": ["HSE06 single point with band energies (4 atoms, 196 k-points, bands at 5 k-points): 79 s on 16 vCPUs (Intel Xeon).", "HSE06+SOC single point with band energies, 4 runs (4 atoms, 196 k-points): from 2.2 min (bands at 3 k-points) to 11 min (bands at 14 k-points) on 16 vCPUs (AMD EPYC), summing to 25 min.", "Together these used 7.1 vCPU-hours."]}}